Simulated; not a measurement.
{"formula": "La2Pd3Zn6", "space_group": "P-62m", "property": "plasma frequency and Fermi velocity", "method": {"name": "r²SCAN", "program": "The DFT code and BoltzTraP2 26.3.1", "known_error": "In our tests on 28 metals, its plasma frequencies missed the measured ones by 13% in the median and were mostly too high, most of all in the magnets Fe and FeSn, at 1.7 and 2.6 times the measured."}, "notes": ["BoltzTraP2 interpolated the bands from 561 irreducible k-points. The sums over the Fermi surface are at 300 K, without spin–orbit coupling. The plasma frequency is Drude's, unscreened. All electrons are taken to have one mean free path λ, which isn't calculated. Correlations that make electrons heavier are left out."], "values": {"plasma_frequency_eV": 4.36, "rms_fermi_velocity_1e5_m_per_s": 5.22, "resistivity_times_mean_free_path_1e-16_ohm_m2": 14.8, "lowest_plasma_frequency_eV": 3.91, "highest_plasma_frequency_eV": 5.14, "resistivity_times_mean_free_path_along_best_axis_1e-16_ohm_m2": 9.9, "resistivity_times_mean_free_path_along_worst_axis_1e-16_ohm_m2": 19.7}, "structure": {"cell": {"a": 7.737, "c": 4.045}, "sites": [["La", "2c", "1/3", "2/3", 0], ["Pd", "3g", 0.3919, 0, 0.5], ["Zn", "3f", 0.1881, 0, 0], ["Zn", "3g", 0.7286, 0, 0.5]], "relaxed_in": "r²SCAN", "starting_structure": "a calculated one from the Alexandria database"}, "ground_state": {"method": "r²SCAN", "program": "dft", "energy_above_hull_meV_per_atom": 65, "magnetic_order": "none"}, "notes_on_the_results": {"notes": ["The plasma frequency is 3.91 eV in the ab plane and 5.14 along c, with a root mean square of 4.36. On their own k-mesh, these sums have 0.51 states per eV and atom at the Fermi level.", "The resistivity times λ is 19.7 × 10⁻¹⁶ Ω m² in the ab plane and 9.90 along c, with a harmonic mean of 14.8."]}, "run_times": {"this_property": ["r²SCAN single point with band energies (11 atoms, 250 k-points, bands at 49 k-points): 21 s on 4 vCPUs (AMD EPYC).", "r²SCAN single point with band energies, 6 runs (11 atoms, 250 k-points): from 19 s (bands at 108 k-points) to 36 s (bands at 320 k-points) on 16 vCPUs (AMD EPYC), summing to 2.7 min.", "BoltzTraP2, band interpolation and Boltzmann transport, 4 runs (11 atoms, 7 bands): from 5 s (49 irreducible k-points) to 10 s (561 irreducible k-points) on 4 vCPUs (AMD EPYC), summing to 30 s.", "Together these used 47 vCPU-minutes."]}}